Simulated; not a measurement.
{"formula": "CaSi", "space_group": "P2_12_12_1", "property": "spin–orbit splittings at the band edges", "method": {"name": "r²SCAN with spin–orbit coupling", "program": "dft", "known_error": "In our tests on 11 semiconductors with no atom heavier than tellurium, r²SCAN's split-off energies were typically 5% under the measured ones (in Carrier and Wei, arXiv:cond-mat/0403409), while its gaps are usually too narrow, and its spin splittings have had only one test against measurement (Sakano et al., arXiv:1205.3005)."}, "notes": ["The bands, and so the gap, were made self-consistent with spin–orbit coupling, with no atom moved.", "Coordinates of k are in the reciprocal axes of the conventional cell."], "values": {"r²SCAN_gap_without_the_coupling_eV": 0.62, "r²SCAN_gap_with_the_coupling_eV": 0.62, "valence_top_at": "near k = (0, 0.29, 0)", "conduction_bottom_at": "near k = (0, 0, 0.48)", "valence_spin_splitting_meV": 2, "conduction_spin_splitting_meV": 1}, "structure": {"cell": {"a": 5.93, "b": 5.999, "c": 10.626}, "sites": [["Ca", "4a", 0.0994, 0.0969, 0.0681], ["Ca", "4a", 0.1654, 0.3459, 0.7197], ["Si", "4a", 0.0976, 0.5594, 0.969], ["Si", "4a", 0.1691, 0.1607, 0.3636]], "relaxed_in": "r²SCAN", "starting_structure": "a calculated one from the Alexandria database"}, "ground_state": {"method": "r²SCAN", "program": "dft", "energy_above_hull_meV_per_atom": 84, "magnetic_order": "none"}, "notes_on_the_results": {"notes": ["Without the coupling, neither edge is a threefold level that lies clear of the other bands, so no split-off energy is given.", "Spins at the valence edge: the band's two branches lie 2.2 meV apart. The edge is a valley away from the k-points at which time reversal makes them meet, so it has no linear coefficient.", "Spins at the conduction edge: the band's two branches lie within 1 meV of each other. At the zone-boundary point k = (0, 0, 0.5) the level is fourfold, or nearly, so no one linear coefficient describes it. In the directions that were tried, a step of 0.004 Å⁻¹ parts the two levels nearest the gap as an α of up to 0.10 eV Å would, which doesn't count.", "The remaining notes are on the crystal's structure and ground state.", "The crystal lies 84 meV per atom above another structure of this formula, a measured one (COD 1537395) in space group Cmcm.", "At its size, the gap in r²SCAN is typically 20 to 40% too narrow, by our tests, and can be under half the real one."]}, "run_times": {"this_property": ["r²SCAN+SOC single point with band energies (16 atoms, 48 k-points, with a search for the band edges over many further k-points): 1.8 min on 16 vCPUs (Intel Xeon)."]}}